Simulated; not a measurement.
{"formula": "Sc4Au5In", "space_group": "P4/mmm", "property": "Mössbauer parameters", "of": {"nucleus": "197Au"}, "method": {"name": "r²SCAN", "program": "dft", "known_error": "Those of linear gold(I) were 11 to 38% too small, and those of square-planar gold(III) up to 1.9 mm/s off, most of all where the measured one is near zero."}, "notes": ["Spin–orbit coupling is left out, which can move the gradients at and beside Au and In. In our tests it moved some heavy elements' by next to nothing, and Bi's in Bi₂Se₃ by over half.", "The line was fitted to shifts from −1.47 to +2.45 mm/s, so one outside that range may be further off."], "caution": "Some of these results are doubtful; see the notes after them.", "structure": {"cell": {"a": 3.416, "c": 16.746}, "sites": [["Sc", "2g", 0, 0, 0.0999], ["Sc", "2g", 0, 0, 0.3008], ["Au", "1c", 0.5, 0.5, 0], ["Au", "2h", 0.5, 0.5, 0.199], ["Au", "2h", 0.5, 0.5, 0.3895], ["In", "1b", 0, 0, 0.5]], "relaxed_in": "r²SCAN", "starting_structure": "a calculated one from the Alexandria database"}, "values": {"sites": {"Au1": {"isomer_shift_mm_per_s": null, "quadrupole_splitting_mm_per_s": 0.41, "Vzz_1e21_V_per_m2": 3.9, "asymmetry": 0, "Vzz_axis": "along c"}, "Au2": {"isomer_shift_mm_per_s": null, "quadrupole_splitting_mm_per_s": 0.27, "Vzz_1e21_V_per_m2": 2.5, "asymmetry": 0, "Vzz_axis": "along c (towards a neighbouring Au)"}, "Au3": {"isomer_shift_mm_per_s": null, "quadrupole_splitting_mm_per_s": -0.65, "Vzz_1e21_V_per_m2": -6.17, "asymmetry": 0, "Vzz_axis": "along c"}}}, "ground_state": {"method": "r²SCAN", "program": "dft", "energy_above_hull_meV_per_atom": 81, "magnetic_order": "none"}, "notes_on_the_results": {"notes": ["The parameters are for atoms at rest. Velocities are for the γ ray of 77.3 keV. The splitting has the sign of eQVzz, for the ground level's tabulated quadrupole moment Q of +547 mb (Stone, IAEA, INDC(NDS)-0833, 2021). A site's number counts its element's sites in the structure's order.", "At Au1 the isomer shift comes out as +5.66 mm/s.", "At Au2 the isomer shift comes out as +5.40 mm/s.", "At Au2, a coarser mesh of k-points changes the quadrupole splitting by 0.02 mm/s.", "At Au3 the isomer shift comes out as +5.47 mm/s.", "By Löwdin's projections in the DFT code, Au1's d orbitals hold 9.61 electrons, and dxy + dx²−y² − (dxz + dyz)/2 − dz² is −0.01, with z along the axis of Vzz; Au2's d orbitals hold 9.61 electrons, and dxy + dx²−y² − (dxz + dyz)/2 − dz² is −0.01, with z along the axis of Vzz; Au3's d orbitals hold 9.61 electrons, and dxy + dx²−y² − (dxz + dyz)/2 − dz² is −0.01, with z along the axis of Vzz. These counts move charge from anions to cations, so they compare only between sites with like neighbours, and to about 0.03 electron. A positive imbalance makes Vzz more positive, but uneven p orbitals, which aren't counted, often outweigh it.", "The isomer shift is against a source in Pt, from the density at the nucleus by a straight line that is fitted to the measured shifts of 12 sites. It misses those by nearly a fifth of their range, so the shift isn't given as a value."]}, "run_times": {"this_property": ["r²SCAN single point with electric field gradients (10 atoms, 2,028 k-points): 1.9 min on 4 vCPUs (Intel Xeon).", "r²SCAN single point with electric field gradients on a coarser k-mesh as a check (10 atoms, 1,014 k-points): 26 s on 4 vCPUs (Intel Xeon).", "r²SCAN single point (10 atoms, 484 k-points): 64 s on 4 vCPUs (Intel Xeon).", "Together these used 14 vCPU-minutes."]}}